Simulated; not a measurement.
{"title": "The residual resistivity of amorphous Ru72Ta18C10", "composition, at.%": {"Ru": 72.1, "Ta": 17.9, "C": 10.0}, "series": ["The residual resistivity of amorphous Ru–Ta–C with Ru:Ta about 4:1", "The residual resistivity of amorphous Ru–Ta–C with about 10 at.% C"], "method": "The Kubo–Greenwood formula, summed by our own script on the levels and velocities of plane-wave PAW DFT in VASP 6.6.1, in r²SCAN, PBEsol and LDA, all on structures that PBEsol relaxed at 520 eV on 2×2×2 k-points. Each method has one self-consistent run on each cell, on 8 other inequivalent k-points, at 400 eV, with a Gaussian smearing of 0.1 eV and the PBE PAW datasets C, Ru and Ta. The runs have no spin, and no moments were tried. A periodic cell conducts perfectly by itself, so each one's conductivity, as a mean over directions, was summed with an added scattering rate η of 0.1 to 0.5 eV (a Lorentzian's half width), and fitted to 1/(ρ + aη) + cη. The result is the cells' mean ρ, and the extrapolation is our own. The atoms are at rest, so it leaves out phonons, as well as grain boundaries, surfaces, spin–orbit coupling and localisation beyond the cell.", "structures found by": "Three glasses of 140 atoms in a cube were quenched on the learned potential PET-MAD-XS, which has no spin, with every mass set to 40 u. Each random packing was held at 4200 K for 4 ps, cooled to 1260 K at a fixed volume, in 20 ps, and then further at zero pressure. The learned potential PET-MAD relaxed its atoms, and PBEsol then relaxed those and its volume. That is a far faster quench than any real one, and a deposited film may be less dense, differently ordered, partly crystalline or of several phases.", "our tests": "We haven't tested the size of the glass's cell, or the speed of its quench.", "lab check": "This method missed its lab check on glasses. r²SCAN (or PBEsol, for one with moments) was off by a factor of 1.5 on average, where our limit for passing is 1.35, against the measured resistivities of 14 amorphous alloys of transition metals with Si, Al or N. It was too low for 12 of them, and sevenfold too low for the richest in Si. It also put two of Ti with Si in the wrong order, among three pairs that differ only in composition. All were of two elements, only one had N, and none had Cu, Ru, Rh, Ir, B, C, O or two transition metals.", "results": {"r²SCAN": {"the residual resistivity, in µΩ·cm": 130, "the same from each cell alone, µΩ·cm": [129, 131, 131], "the same from η of 0.2 to 0.6 eV, µΩ·cm": 128, "states at the Fermi level, per eV and atom": 0.76}, "PBEsol": {"the residual resistivity, in µΩ·cm": 125, "the same from each cell alone, µΩ·cm": [124, 125, 125], "the same from η of 0.2 to 0.6 eV, µΩ·cm": 123, "states at the Fermi level, per eV and atom": 0.81}, "LDA": {"the residual resistivity, in µΩ·cm": 123, "the same from each cell alone, µΩ·cm": [122, 124, 123], "the same from η of 0.2 to 0.6 eV, µΩ·cm": 121, "states at the Fermi level, per eV and atom": 0.81}}, "the methods' range, as % of their mean": 6, "each element's rough share of the states at the Fermi level within the atoms' spheres, in r²SCAN, %": {"Ru": 88, "Ta": 11, "C": 1}, "the relaxed cells, in PBEsol": {"density, g/cm³": 13.0, "shortest and typical distance from an atom of the first element to the nearest of the second, Å": {"C–C": [3.02, 3.47], "C–Ta": [2.14, 2.31], "C–Ru": [1.96, 2.0], "Ta–Ta": [2.87, 3.1], "Ta–Ru": [2.44, 2.55], "Ru–Ru": [2.35, 2.54]}}, "the first cell": {"vectors, Å": [[12.406, 0.0, 0.0], [0.0, 12.406, 0.0], [0.0, 0.0, 12.406]], "atoms, Å": [["C", 2.03, 5.18, 10.58], ["C", 11.09, 7.02, 3.8], ["C", 0.78, 5.4, 7.24], ["C", 7.65, 10.41, 3.59], ["C", 9.96, 11.01, 0.86], ["C", 5.73, 11.35, 5.72], ["C", 0.08, 7.91, 12.18], ["C", 6.71, 4.93, 2.37], ["C", 12.4, 8.02, 9.03], ["C", 0.15, 1.16, 5.44], ["C", 7.52, 1.76, 0.68], ["C", 1.64, 11.37, 10.54], ["C", 7.3, 8.81, 11.36], ["C", 9.55, 1.63, 10.65], ["Ru", 8.66, 10.3, 10.45], ["Ru", 8.21, 9.96, 0.47], ["Ru", 9.36, 0.44, 4.46], ["Ru", 3.63, 11.01, 5.43], ["Ru", 1.97, 4.76, 5.75], ["Ru", 5.65, 6.85, 5.33], ["Ru", 9.56, 4.57, 7.26], ["Ru", 7.71, 2.46, 11.1], ["Ru", 4.43, 6.24, 0.23], ["Ru", 3.01, 3.45, 10.82], ["Ru", 2.37, 10.0, 7.34], ["Ru", 1.93, 4.76, 0.5], ["Ru", 5.83, 8.65, 0.42], ["Ru", 9.47, 9.44, 7.27], ["Ru", 6.24, 2.65, 6.42], ["Ru", 4.71, 5.04, 2.77], ["Ru", 6.3, 2.06, 9.02], ["Ru", 6.22, 6.97, 10.87], ["Ru", 5.08, 7.61, 2.7], ["Ru", 1.26, 8.99, 1.14], ["Ru", 6.65, 8.74, 6.59], ["Ru", 7.36, 10.66, 8.33], ["Ru", 10.95, 1.44, 8.91], ["Ru", 1.67, 11.29, 2.61], ["Ru", 10.47, 8.67, 9.66], ["Ru", 0.71, 6.79, 3.99], ["Ru", 4.96, 0.83, 5.26], ["Ru", 8.67, 4.48, 2.65], ["Ru", 11.34, 6.61, 11.02], ["Ru", 9.61, 10.27, 2.81], ["Ru", 8.62, 12.38, 1.43], ["Ru", 8.17, 1.96, 2.8], ["Ru", 11.71, 12.18, 6.61], ["Ru", 3.78, 6.05, 9.89], ["Ru", 3.9, 2.05, 8.86], ["Ru", 7.77, 10.81, 5.6], ["Ru", 3.59, 6.29, 7.18], ["Ru", 11.04, 7.82, 5.65], ["Ru", 8.65, 8.53, 4.82], ["Ru", 8.84, 7.52, 11.69], ["Ru", 7.11, 5.0, 6.07], ["Ru", 5.54, 9.89, 4.06], ["Ru", 3.34, 10.71, 9.76], ["Ru", 9.72, 7.38, 2.4], ["Ru", 0.92, 2.22, 9.69], ["Ru", 6.14, 10.95, 1.67], ["Ru", 11.8, 5.13, 5.8], ["Ru", 8.43, 0.34, 9.58], ["Ru", 3.23, 0.75, 1.12], ["Ru", 8.49, 2.29, 7.65], ["Ru", 4.23, 12.05, 3.1], ["Ru", 3.2, 0.16, 7.54], ["Ru", 4.5, 4.46, 5.24], ["Ru", 1.72, 6.97, 11.63], ["Ru", 4.93, 10.63, 7.6], ["Ru", 10.67, 11.2, 9.11], ["Ru", 0.01, 6.53, 1.31], ["Ru", 8.59, 6.99, 6.94], ["Ru", 5.86, 9.79, 10.36], ["Ru", 2.81, 0.69, 10.73], ["Ru", 3.65, 2.33, 3.41], ["Ru", 12.03, 3.9, 8.2], ["Ru", 9.4, 2.87, 0.71], ["Ru", 6.93, 12.3, 3.67], ["Ru", 2.31, 3.94, 8.25], ["Ru", 5.71, 1.22, 1.69], ["Ru", 0.07, 0.08, 10.99], ["Ru", 2.11, 11.07, 0.02], ["Ru", 12.03, 3.63, 1.12], ["Ru", 6.55, 0.31, 7.13], ["Ru", 0.88, 10.35, 5.31], ["Ru", 7.48, 4.26, 8.93], ["Ru", 5.47, 12.2, 9.61], ["Ru", 4.64, 11.5, 12.06], ["Ru", 5.04, 1.73, 11.51], ["Ru", 7.02, 6.41, 1.04], ["Ru", 0.16, 4.43, 10.99], ["Ru", 1.97, 8.45, 9.27], ["Ru", 8.05, 5.01, 11.48], ["Ru", 10.62, 10.35, 5.19], ["Ru", 3.83, 9.82, 1.72], ["Ru", 8.59, 3.06, 5.08], ["Ru", 10.56, 2.66, 3.21], ["Ru", 3.34, 2.55, 6.27], ["Ru", 11.96, 11.1, 1.02], ["Ru", 1.02, 1.91, 7.14], ["Ru", 11.29, 2.3, 11.41], ["Ru", 10.08, 12.17, 11.59], ["Ru", 11.4, 5.04, 3.2], ["Ru", 12.13, 9.54, 7.68], ["Ru", 9.11, 6.26, 9.46], ["Ru", 11.21, 1.1, 1.26], ["Ru", 7.25, 6.43, 3.66], ["Ru", 1.14, 6.16, 9.02], ["Ru", 6.52, 3.6, 0.83], ["Ru", 3.27, 6.57, 4.51], ["Ru", 4.08, 8.6, 6.03], ["Ru", 1.03, 1.58, 2.49], ["Ru", 0.43, 2.99, 4.63], ["Ru", 6.27, 6.42, 8.18], ["Ru", 7.42, 8.7, 2.53], ["Ta", 0.92, 12.0, 8.55], ["Ta", 7.1, 12.29, 11.82], ["Ta", 9.28, 12.28, 7.09], ["Ta", 10.82, 2.42, 6.18], ["Ta", 3.55, 8.74, 11.61], ["Ta", 11.78, 12.33, 3.73], ["Ta", 4.61, 8.31, 8.68], ["Ta", 7.74, 8.3, 9.1], ["Ta", 9.92, 3.81, 9.84], ["Ta", 2.15, 0.59, 4.9], ["Ta", 11.13, 6.61, 7.97], ["Ta", 12.02, 9.12, 3.25], ["Ta", 1.36, 2.07, 0.03], ["Ta", 5.57, 4.37, 10.85], ["Ta", 0.27, 9.64, 10.78], ["Ta", 2.64, 6.97, 1.88], ["Ta", 6.19, 3.09, 3.79], ["Ta", 10.11, 5.43, 0.54], ["Ta", 1.76, 4.35, 2.95], ["Ta", 2.64, 9.13, 3.88], ["Ta", 9.45, 5.69, 4.88], ["Ta", 4.96, 4.25, 7.9], ["Ta", 1.36, 7.56, 6.45], ["Ta", 3.95, 3.33, 0.98], ["Ta", 10.69, 8.85, 0.47]]}, "run_times": ["melting and quenching, on the learned potential PET-MAD-XS, 3 runs (140 atoms): 667 to 775 s each on 4 vCPUs (Intel Xeon).", "relaxations with the learned potential PET-MAD, and not DFT, 3 runs (140 atoms): 29 to 32 s each on 4 vCPUs (AMD EPYC, Intel Xeon).", "PBEsol relaxation, in VASP, 5 runs (140 atoms): 447 to 3,706 s each on 32 vCPUs (AMD EPYC).", "r²SCAN single point with optical matrix elements, in VASP, 3 runs (140 atoms): 1,338 to 1,698 s each on 32 vCPUs (AMD EPYC).", "PBEsol single point with optical matrix elements, in VASP, 3 runs (140 atoms): 840 to 1,819 s each on 32 vCPUs (AMD EPYC, Intel Xeon).", "LDA single point with optical matrix elements, in VASP, 3 runs (140 atoms): 1,051 to 1,692 s each on 32 vCPUs (AMD EPYC)."]}